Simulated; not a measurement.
{"formula": "CaPd4As2", "space_group": "P4_2/mnm", "property": "relaxed structure and formation energy", "method": {"name": "r²SCAN", "program": "dft", "known_error": "On compounds other than oxides and halides in our tests, it missed measured formation enthalpies by 0.06 eV per atom and volumes by 1.6% on average. Its competing phases and elements may have used any of our builds. Put on one zero, their energies agreed within 0.13 meV per atom in nine of ten, but about one magnetic run in fifty ended in another state."}, "notes": ["A learned potential took the relaxation's first steps, and DFT finished it. No distortion of lower symmetry was looked for, except any that an order of spins or orbitals brings, so the crystal may be unstable against one.", "The hull is built from a list of measured and predicted phases of these elements, in the same method. Most of those were relaxed by a learned potential and then loosely by DFT, which in a few left the potential's cell as it was.", "In our tests the cohesive energies of 22 transition metals missed by 0.4 eV per atom on average, and a compound carries its elements' errors in proportion.", "The states at the Fermi level are averaged over about 0.1 eV.", "The formation energy is relative to fcc Ca, fcc Pd (ferromagnetic in r²SCAN, unlike the real metal; the moments lower that metal by about 10 meV per Pd atom) and black As (not its usual form).", "Our list of phases has no other structure of this formula, so none was compared."], "values": {"formation_energy_eV_per_atom": -0.704, "energy_above_hull_meV_per_atom": 0, "cohesive_energy_eV_per_atom": 4.16, "band_gap_eV": 0.0, "states_at_fermi_level_per_eV_per_atom": 0.47, "unenhanced_sommerfeld_coefficient_mJ_per_K2_per_mol_of_atoms": 1.11, "density_g_per_cm3": 8.43, "volume_Å3_per_atom": 17.32, "magnetic_order": "none", "dimensions_of_bonding": 3, "is_polar": false, "nearest_neighbours_Å": {"Pd–As": 2.53, "Ca–As": 3.08}, "neighbours": {"Ca": "6 As (2 at 3.08 and 4 at 3.16 Å) [CaAs₆ octahedron, angles 76 to 104°]", "Pd": "3 As (2 at 2.53 and 1 at 2.55 Å) and 6 Pd (1 at 2.80, 4 at 2.85 and 1 at 2.93 Å)", "As": "6 Pd (4 at 2.53 and 2 at 2.55 Å) and 3 Ca (1 at 3.08 and 2 at 3.16 Å)"}, "shortest_distances_of_other_pairs_Å": {"Ca–Pd": 3.33, "Ca–Ca": 3.91}, "lowest_mixture_of_other_formulas": [{"formula": "CaPd3As2", "space_group": "C2/m", "share_of_atoms": 0.623, "formation_energy_eV_per_atom": -0.775, "structure_is_from": "Alexandria"}, {"formula": "Ca3Pd20As6", "space_group": "Fm-3m", "share_of_atoms": 0.377, "formation_energy_eV_per_atom": -0.57, "structure_is_from": "Alexandria"}], "energy_above_that_mixture_meV_per_atom": -6}, "structure": {"cell": {"a": 7.876, "c": 3.908}, "sites": [["Ca", "2a", 0, 0, 0], ["Pd", "8i", 0.1675, 0.5811, 0], ["As", "4f", 0.2765, 0.2765, 0]], "relaxed_in": "r²SCAN", "before_relaxation": {"source": "a calculated one from the Alexandria database", "space_group": "P4_2/mnm", "cell": {"a": 7.953, "c": 3.926}, "sites": [["Ca", "2a", 0, 0, 0], ["Pd", "8i", 0.1689, 0.5802, 0], ["As", "4f", 0.2764, 0.2764, 0]]}}, "notes_on_the_results": {"notes": ["Through its 6 As, Ca shares edges with 2 Ca and 12 Pd, and corners with 8 Ca (Ca–As–Ca 142°) and 12 Pd. Through its 3 As, Pd shares edges with 3 Ca and 1 Pd, and corners with 3 Ca and 13 Pd (Pd–As–Pd 68 to 144°).", "The relaxed crystal is itself among the listed phases, one from Alexandria.", "No lower state came from starting with parallel spins."]}, "run_times": {"relaxation_and_ground_state": ["The learned potential PET-MAD, first guess at the structure, which DFT may not use (14 atoms): 10 s on 4 vCPUs (AMD EPYC).", "r²SCAN single point, 5 runs (14 atoms): from 13 s (160 k-points, light settings) to 30 s (160 k-points, spin-polarised, light settings) on 4 vCPUs (AMD EPYC), summing to 1.8 min.", "r²SCAN relaxation, 2 runs (14 atoms): 13 s (160 k-points, 6 steps) and 15 s (400 k-points, 4 steps) on 16 vCPUs (AMD EPYC).", "r²SCAN single point with band energies (14 atoms, 180 k-points, bands at 118 k-points): 16 s on 16 vCPUs (AMD EPYC).", "Together these used 20 vCPU-minutes."]}}